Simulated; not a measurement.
{"formula": "Bi3AsS6", "space_group": "P2_1/m", "property": "electric field gradients and quadrupole couplings", "method": {"name": "r²SCAN+rVV10", "program": "dft", "known_error": "In our tests on 74 crystals, 83 quadrupole couplings of various elements lay typically 10% from the measured ones, and within 25% four times in five, though small ones can be far off."}, "notes": ["The gradients are for atoms at rest. Vzz is the tensor's principal value of largest size. A coupling is the size of eQVzz/h, for the isotope's tabulated quadrupole moment Q (Stone, IAEA, INDC(NDS)-0833, 2021, and for Bi arXiv:2503.19488). A site's number counts its element's sites in the structure's order. The gradients are calculated with harder PAW data than usual, which can change the gradients at elements other than Bi by about a tenth.", "Spin–orbit coupling is left out, which can move the gradients at and beside Bi. In our tests it moved some heavy elements' by next to nothing, and Bi's in Bi₂Se₃ by over half.", "The remaining notes are on the crystal's structure and ground state.", "The ground state's two gaps alone don't show whether spin–orbit coupling has inverted the bands.", "Without spin–orbit coupling, the gap in r²SCAN+rVV10 of a compound of Pb, Bi or Po can be far wider than the real one, as it is in PbTe and Bi₂Te₃."], "caution": "Some of these results are doubtful; see the notes after them.", "values": {"sites": {"Bi1": {"Vzz_1e21_V_per_m2": -26.0, "asymmetry": 0.22, "Vzz_axis": "at 34° to its shortest bond (to S)", "isotope": "209Bi", "quadrupole_coupling_size_MHz": 265, "highest_NQR_line_MHz": 44.0}, "Bi2": {"Vzz_1e21_V_per_m2": 5.99, "asymmetry": 0.68, "Vzz_axis": "at 79° to its shortest bond (to S)", "isotope": "209Bi", "quadrupole_coupling_size_MHz": 61.1, "highest_NQR_line_MHz": 9.79}, "Bi3": {"Vzz_1e21_V_per_m2": 10.8, "asymmetry": 0.36, "Vzz_axis": "at 34° to its shortest bond (to S)", "isotope": "209Bi", "quadrupole_coupling_size_MHz": 110, "highest_NQR_line_MHz": 18.2}, "As": {"Vzz_1e21_V_per_m2": -15.4, "asymmetry": 0.12, "isotope": "75As", "quadrupole_coupling_size_MHz": 115, "highest_NQR_line_MHz": 57.9}, "S1": {"Vzz_1e21_V_per_m2": -16.4, "asymmetry": 0.68, "isotope": "33S", "quadrupole_coupling_size_MHz": 27.5, "highest_NQR_line_MHz": 14.8}, "S2": {"Vzz_1e21_V_per_m2": 5.71, "asymmetry": 0.34, "isotope": "33S", "quadrupole_coupling_size_MHz": 9.59, "highest_NQR_line_MHz": 4.88}, "S3": {"Vzz_1e21_V_per_m2": 2.88, "asymmetry": 0.25, "isotope": "33S", "quadrupole_coupling_size_MHz": 4.83, "highest_NQR_line_MHz": 2.44}, "S4": {"Vzz_1e21_V_per_m2": -3.93, "asymmetry": 0.88, "isotope": "33S", "quadrupole_coupling_size_MHz": 6.59, "highest_NQR_line_MHz": 3.7}, "S5": {"Vzz_1e21_V_per_m2": 12.1, "asymmetry": 0.27, "isotope": "33S", "quadrupole_coupling_size_MHz": 20.4, "highest_NQR_line_MHz": 10.3}, "S6": {"Vzz_1e21_V_per_m2": -6.14, "asymmetry": 0.43, "isotope": "33S", "quadrupole_coupling_size_MHz": 10.3, "highest_NQR_line_MHz": 5.31}}}, "structure": {"cell": {"a": 11.838, "b": 3.875, "c": 11.789, "beta": 108.04}, "sites": [["Bi", "2e", 0.0411, 0.25, 0.3344], ["Bi", "2e", 0.4315, 0.25, 0.8499], ["Bi", "2e", 0.6553, 0.25, 0.5718], ["As", "2e", 0.8092, 0.25, 0.0406], ["S", "2e", 0.0577, 0.25, 0.8986], ["S", "2e", 0.2282, 0.25, 0.2622], ["S", "2e", 0.3945, 0.25, 0.0667], ["S", "2e", 0.4352, 0.25, 0.6079], ["S", "2e", 0.7528, 0.25, 0.2061], ["S", "2e", 0.8723, 0.25, 0.5096]], "relaxed_in": "r²SCAN+rVV10", "starting_structure": "a calculated one from the Alexandria database"}, "ground_state": {"method": "r²SCAN+rVV10", "program": "dft", "energy_above_hull_meV_per_atom": 71, "magnetic_order": "none"}, "notes_on_the_results": {"notes": ["By Löwdin's projections, Bi1's p orbital along the axis of Vzz holds 0.81 electrons, and the two across it 0.72 each on average; Bi2's p orbital along the axis of Vzz holds 0.71 electrons, and the two across it 0.73 each on average; Bi3's p orbital along the axis of Vzz holds 0.69 electrons, and the two across it 0.73 each on average. These counts move charge from anions to cations, so they compare only between sites with like neighbours, and to about 0.03 electron. In our tests an imbalance of under 0.2 electron followed the gradient poorly.", "Where the asymmetry is near 1, Vzz's sign and axis say little."]}, "run_times": {"this_property": ["r²SCAN+rVV10 single point with electric field gradients (20 atoms, 80 k-points, 800 eV cutoff): 39 s on 16 vCPUs (AMD EPYC).", "r²SCAN+rVV10 single point (20 atoms, 80 k-points): 19 s on 16 vCPUs (AMD EPYC).", "Together these used 15 vCPU-minutes."]}}